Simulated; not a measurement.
{"material": "amorphous Si₉₀Zn₁₀ oxide", "family": "silicate glasses and oxynitrides", "design": {"base": "Si", "second": "Zn", "second_percent": 10, "third": null, "third_percent": 0, "fourth": null, "fourth_percent": 0, "nitrogen": 0}, "nominal_atomic_percent": {"O": 65.52, "Si": 31.03, "Zn": 3.45}, "method": "One cell of this glass, which learned potentials quenched from the melt and DFT then relaxed. One cell's values scatter about the glass's. Springs kept the hot anions from pairing. So fast a quench leaves more disorder than a real glass has, and the composition may really crystallise or unmix. VASP then calculated the cells in r²SCAN+rVV10 at one k-point, without spin. A cell counts as relaxed if no force is over 0.15 eV/Å. A learned potential proposes how the ions follow a strain or a field, and directions in which it slides are pinned. That can leave one cell's modulus a fifth too high. The moduli are Voigt's averages, an upper bound. Neighbours are counted within 1.32 times the cation's usual distance to its three nearest anions, and their means are over the cations. The mean bond length averages each kind of bond's median. The formation energy is from the elements' crystals and molecules, whose runs had their own cutoff and k-meshes, with no correction. The electrons' responses are plain r²SCAN's. The spectrum is of independent electrons on a finer mesh, with the empty bands raised by HSE06's shift. Tauc's line is fitted where α is 30,000 to 200,000 per cm, and no gap is given where it ends well below the cells' lowest transitions. The index is at 633 nm, from ε∞ in a finite field, with that spectrum's dispersion.", "check_against_measurements": {"summary": "Against measurements on dense films and bulk glasses of oxides and oxynitrides, this method's mean error, and its root-mean-square error in a change, were: density 1% low and 5% (45 cases); Young's modulus 18% low and 21% (29 cases); index 1% high and 3% (34 cases); dielectric constant κ 3% low and 37% (76 cases); Tauc gap 13% low and 23% (31 cases, and 1 with no value). Over amorphous materials of all sorts, they were 1% high and 2% for 50 bond lengths, and 1% high and 13% for 53 coordination numbers. No formation energy or thermal conductivity was compared.", "properties": {"density": {"bar": "met", "least_change_taken_as_resolved": "12%"}, "Young's modulus": {"bar": "missed, with an error in a change of 21% (23% among films), against a bar of 11% and 64% for predicting no change", "least_change_taken_as_resolved": "26%"}, "refractive index": {"bar": "missed, with an error in a change of 4.1% among films, against a bar of 3.5% and 19% for predicting no change", "least_change_taken_as_resolved": "7%"}, "dielectric constant κ": {"bar": "missed, with an error in a change of 37% (45% among films), against a bar of 15% and 90% for predicting no change", "least_change_taken_as_resolved": "57%"}, "Tauc gap": {"bar": "missed, with an error in a change of 23%, against a bar of 9% and 39% for predicting no change", "least_change_taken_as_resolved": "26%"}, "mean bond length": {"bar": "missed, with an error in a change of 2.7% among films, against a bar of 2% and 22% for predicting no change", "least_change_taken_as_resolved": "4%"}, "mean coordination number": {"bar": "missed, with an error in a change of 13% (15% among films), against a bar of 10% and 69% for predicting no change", "least_change_taken_as_resolved": "17%"}}}, "atoms_in_the_cell": {"O": 65, "Si": 31, "Zn": 3}, "density_g_per_cm3": 2.26, "youngs_modulus_gpa": 54.615, "mean_coordination": 3.941, "mean_bond_length_angstrom": 1.646, "formation_energy_ev_per_atom": -2.871, "static_dielectric_constant": 3.919, "refractive_index": 1.46, "tauc_gap_ev": 6.135, "bulk_modulus_gpa": 31.153, "shear_modulus_gpa": 22.609, "electronic_dielectric_constant": 2.109, "hse06_gap_between_levels_at_gamma_ev": 5.907, "failures": [], "structure_from_the_learned_potential": {"cubic_cell_side_angstrom": 11.627, "positions_angstrom": {"O": [[9.637, 11.316, 8.723], [6.822, 5.58, 10.641], [10.208, 7.247, 1.399], [0.087, 0.817, 7.643], [2.987, 8.499, 2.916], [7.702, 8.143, 3.113], [1.875, 6.218, 2.076], [1.167, 3.291, 7.794], [9.826, 6.146, 3.946], [6.057, 8.001, 9.917], [7.502, 6.37, 5.348], [0.833, 4.802, 0.165], [5.087, 8.527, 7.506], [1.492, 1.958, 0.388], [3.201, 1.17, 6.077], [10.462, 4.669, 1.879], [5.3, 2.199, 6.094], [10.206, 3.048, 7.741], [8.093, 5.849, 1.991], [1.729, 8.058, 9.795], [7.657, 10.652, 3.848], [6.754, 4.106, 4.315], [5.922, 3.523, 9.336], [7.206, 1.578, 4.275], [9.325, 3.057, 4.281], [10.674, 2.901, 11.611], [11.079, 1.249, 3.331], [9.58, 5.367, 6.489], [0.953, 9.555, 0.223], [10.573, 10.246, 2.847], [4.247, 1.88, 3.641], [2.42, 5.48, 6.767], [11.587, 2.464, 5.597], [6.26, 7.381, 0.886], [0.344, 10.187, 9.29], [0.534, 8.045, 3.438], [4.891, 5.667, 5.573], [6.512, 9.095, 5.481], [9.591, 0.656, 5.352], [3.625, 11.07, 2.99], [3.632, 3.816, 8.259], [4.583, 1.354, 8.519], [3.671, 2.661, 10.587], [3.941, 9.504, 5.202], [5.247, 11.1, 6.818], [7.95, 3.181, 6.443], [2.969, 6.228, 11.364], [5.47, 9.293, 3.086], [8.757, 0.625, 2.246], [6.15, 6.045, 8.176], [3.855, 6.845, 9.005], [8.416, 7.628, 11.058], [5.828, 6.313, 3.278], [3.059, 3.944, 1.16], [8.247, 4.54, 8.642], [3.228, 3.769, 5.005], [3.899, 1.364, 1.155], [6.045, 0.431, 2.292], [2.578, 6.422, 4.486], [10.998, 0.399, 0.925], [9.629, 8.024, 5.647], [11.587, 1.004, 10.134], [10.873, 8.061, 10.532], [10.076, 5.528, 11.059], [1.688, 5.442, 9.223]], "Si": [[6.93, 6.942, 2.281], [6.768, 4.894, 9.171], [6.877, 7.154, 11.03], [11.608, 1.566, 11.616], [1.966, 7.285, 3.276], [11.21, 11.585, 8.985], [3.014, 2.485, 0.421], [5.303, 7.375, 8.611], [4.468, 2.829, 9.208], [5.173, 9.558, 6.279], [9.138, 6.515, 5.4], [9.669, 5.977, 2.366], [10.908, 4.447, 0.329], [3.297, 5.341, 5.431], [6.245, 5.598, 4.685], [2.217, 5.293, 0.817], [2.525, 6.678, 9.87], [9.905, 7.121, 11.374], [10.326, 0.175, 2.37], [11.61, 2.395, 7.217], [7.426, 0.457, 3.144], [4.467, 0.754, 2.517], [3.957, 9.593, 3.563], [6.858, 9.278, 3.91], [7.784, 2.971, 4.836], [4.604, 0.956, 6.957], [0.573, 9.015, 10.406], [3.945, 2.335, 5.138], [2.194, 4.498, 8.021], [9.018, 4.068, 7.31], [10.404, 1.87, 4.658]], "Zn": [[0.206, 9.111, 1.809], [10.489, 8.86, 4.242], [9.365, 0.169, 7.032]]}}, "structure_relaxed_by_dft": {"cubic_cell_side_angstrom": 11.568, "positions_angstrom": {"O": [[9.605, 11.105, 8.544], [6.806, 5.573, 10.617], [10.194, 7.229, 1.394], [0.111, 0.763, 7.537], [2.964, 8.433, 2.837], [7.698, 8.136, 3.113], [1.787, 6.147, 2.104], [1.193, 3.225, 7.772], [9.796, 6.172, 3.959], [6.033, 7.983, 9.861], [7.483, 6.363, 5.365], [0.8, 4.749, 0.157], [4.989, 8.445, 7.466], [1.45, 1.909, 0.28], [3.14, 1.192, 6.056], [10.416, 4.65, 1.909], [5.272, 2.168, 6.048], [10.179, 2.997, 7.675], [8.061, 5.843, 1.998], [1.801, 8.008, 9.756], [7.599, 10.639, 3.887], [6.698, 4.128, 4.302], [5.923, 3.504, 9.3], [7.174, 1.618, 4.237], [9.286, 3.111, 4.247], [10.558, 2.856, 0.011], [11.033, 1.322, 3.223], [9.574, 5.359, 6.492], [0.952, 9.48, 0.24], [10.524, 10.218, 2.867], [4.184, 1.875, 3.603], [2.357, 5.463, 6.745], [0.003, 2.474, 5.527], [6.237, 7.392, 0.897], [0.401, 10.123, 9.238], [0.52, 8.023, 3.46], [4.864, 5.684, 5.608], [6.457, 9.03, 5.471], [9.567, 0.686, 5.233], [3.581, 11.003, 2.972], [3.647, 3.81, 8.178], [4.556, 1.347, 8.483], [3.645, 2.707, 10.527], [3.88, 9.401, 5.152], [5.157, 11.021, 6.769], [7.91, 3.207, 6.417], [2.955, 6.166, 11.365], [5.45, 9.254, 3.063], [8.7, 0.622, 2.213], [6.194, 6.016, 8.131], [3.892, 6.693, 9.003], [8.396, 7.635, 11.007], [5.795, 6.342, 3.301], [2.99, 3.871, 1.209], [8.266, 4.497, 8.652], [3.223, 3.783, 4.979], [3.837, 1.312, 1.112], [5.997, 0.437, 2.28], [2.585, 6.429, 4.48], [10.925, 0.338, 0.871], [9.589, 8.038, 5.685], [11.391, 1.003, 10.005], [10.875, 7.965, 10.445], [9.98, 5.48, 11.026], [1.685, 5.375, 9.22]], "Si": [[6.903, 6.941, 2.291], [6.781, 4.87, 9.152], [6.855, 7.156, 10.985], [11.492, 1.525, 11.501], [1.937, 7.249, 3.267], [11.148, 11.47, 8.868], [2.963, 2.45, 0.396], [5.295, 7.312, 8.568], [4.463, 2.831, 9.156], [5.097, 9.476, 6.244], [9.117, 6.523, 5.426], [9.636, 5.971, 2.384], [10.818, 4.399, 0.351], [3.276, 5.345, 5.433], [6.21, 5.617, 4.706], [2.168, 5.228, 0.852], [2.548, 6.602, 9.857], [9.872, 7.083, 11.31], [10.272, 0.185, 2.336], [0.014, 2.352, 7.146], [7.379, 0.478, 3.128], [4.415, 0.743, 2.488], [3.923, 9.52, 3.515], [6.825, 9.25, 3.911], [7.745, 3.005, 4.81], [4.55, 0.947, 6.921], [0.619, 8.946, 10.349], [3.907, 2.334, 5.103], [2.186, 4.462, 7.993], [9.005, 4.05, 7.292], [10.378, 1.923, 4.573]], "Zn": [[0.142, 9.033, 1.798], [10.465, 8.854, 4.276], [9.345, 0.071, 6.869]]}}, "run_times": ["melt and quench on the learned potential PET-MAD-S 1.6 (with VASP's single points, to correct its pressure), 6 runs (99 to 101 atoms): 4,274 to 6,325 s each on 4 vCPUs (AMD EPYC, Intel Xeon).", "r²SCAN+rVV10 relaxation in VASP, 6 runs (99 to 101 atoms): 655 to 2,106 s each on 16 vCPUs (AMD EPYC, Intel Xeon).", "r²SCAN response to a field in VASP, 4 runs (99 to 101 atoms): 728 to 2,716 s each on 16 vCPUs (AMD EPYC, Intel Xeon).", "r²SCAN response to a field in VASP (again, by damped steps, as the Born charges had missed their sum rule), 2 runs (99 to 101 atoms): 2,381 to 3,286 s each on 16 vCPUs (AMD EPYC).", "r²SCAN+rVV10 force constants in VASP, 4 runs (99 to 101 atoms): 1,135 to 1,868 s each on 16 vCPUs (AMD EPYC).", "r²SCAN+rVV10 elastic constants in VASP, 6 runs (99 to 101 atoms): 1,935 to 3,060 s each on 16 vCPUs (AMD EPYC).", "HSE06 levels in VASP, 4 runs (99 to 101 atoms): 161 to 224 s each on 16 vCPUs (AMD EPYC, Intel Xeon).", "r²SCAN optical spectrum in VASP, 4 runs (99 to 101 atoms): 376 to 1,190 s each on 16 vCPUs (AMD EPYC, Intel Xeon)."]}